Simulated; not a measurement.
{"material": "amorphous Hf₆₂La₃₈ oxide", "family": "amorphous high-κ oxides", "design": {"base": "Hf", "second": "La", "second_percent": 38, "third": null, "third_percent": 0, "fourth": null, "fourth_percent": 0, "nitrogen": 0}, "nominal_atomic_percent": {"Hf": 22.06, "La": 13.52, "O": 64.41}, "method": "One cell of this glass, which learned potentials quenched from the melt and DFT then relaxed. One cell's values scatter about the glass's. Springs kept the hot anions from pairing. So fast a quench leaves more disorder than a real glass has, and the composition may really crystallise or unmix. VASP then calculated the cells in r²SCAN+rVV10 at one k-point, without spin. A cell counts as relaxed if no force is over 0.15 eV/Å. A learned potential proposes how the ions follow a strain or a field, and directions in which it slides are pinned. That can leave one cell's modulus a fifth too high. The moduli are Voigt's averages, an upper bound. Neighbours are counted within 1.32 times the cation's usual distance to its three nearest anions, and their means are over the cations. The mean bond length averages each kind of bond's median. The formation energy is from the elements' crystals and molecules, whose runs had their own cutoff and k-meshes, with no correction. The electrons' responses are plain r²SCAN's. The spectrum is of independent electrons on a finer mesh, with the empty bands raised by HSE06's shift. Tauc's line is fitted where α is 30,000 to 200,000 per cm, and no gap is given where it ends well below the cells' lowest transitions. The index is at 633 nm, from ε∞ in a finite field, with that spectrum's dispersion.", "check_against_measurements": {"summary": "Against measurements on dense films and bulk glasses of oxides and oxynitrides, this method's mean error, and its root-mean-square error in a change, were: density 1% low and 5% (45 cases); Young's modulus 18% low and 21% (29 cases); index 1% high and 3% (34 cases); dielectric constant κ 3% low and 37% (76 cases); Tauc gap 13% low and 23% (31 cases, and 1 with no value). Over amorphous materials of all sorts, they were 1% high and 2% for 50 bond lengths, and 1% high and 13% for 53 coordination numbers. No formation energy or thermal conductivity was compared.", "properties": {"density": {"bar": "met", "least_change_taken_as_resolved": "12%"}, "Young's modulus": {"bar": "missed, with an error in a change of 21% (23% among films), against a bar of 11% and 64% for predicting no change", "least_change_taken_as_resolved": "26%"}, "refractive index": {"bar": "missed, with an error in a change of 4.1% among films, against a bar of 3.5% and 19% for predicting no change", "least_change_taken_as_resolved": "7%"}, "dielectric constant κ": {"bar": "missed, with an error in a change of 37% (45% among films), against a bar of 15% and 90% for predicting no change", "least_change_taken_as_resolved": "57%"}, "Tauc gap": {"bar": "missed, with an error in a change of 23%, against a bar of 9% and 39% for predicting no change", "least_change_taken_as_resolved": "26%"}, "mean bond length": {"bar": "missed, with an error in a change of 2.7% among films, against a bar of 2% and 22% for predicting no change", "least_change_taken_as_resolved": "4%"}, "mean coordination number": {"bar": "missed, with an error in a change of 13% (15% among films), against a bar of 10% and 69% for predicting no change", "least_change_taken_as_resolved": "17%"}}}, "known_limit": "In the comparison with measurements, five of nine films with much La or Zr had a calculated κ of 1.6 to 1.8 times the measured one, though two of LaLuO₃ had a third too little. So a rise in κ that comes from adding either may not be real.", "atoms_in_the_cell": {"Hf": 22, "La": 14, "O": 65}, "density_g_per_cm3": 8.101, "youngs_modulus_gpa": 117.616, "mean_coordination": 6.528, "mean_bond_length_angstrom": 2.271, "formation_energy_ev_per_atom": -3.756, "static_dielectric_constant": 22.117, "refractive_index": 2.075, "tauc_gap_ev": 5.417, "bulk_modulus_gpa": 111.553, "shear_modulus_gpa": 44.408, "electronic_dielectric_constant": 4.183, "hse06_gap_between_levels_at_gamma_ev": 5.116, "failures": [], "structure_from_the_learned_potential": {"cubic_cell_side_angstrom": 11.237, "positions_angstrom": {"Hf": [[11.018, 9.35, 2.564], [6.274, 4.458, 7.763], [8.461, 8.967, 4.225], [10.939, 9.099, 8.763], [1.16, 3.497, 7.994], [2.329, 9.037, 5.753], [1.904, 6.926, 3.409], [5.354, 3.69, 0.237], [2.558, 1.017, 6.608], [2.461, 3.301, 1.267], [3.137, 9.083, 8.773], [5.683, 7.414, 10.131], [10.33, 3.738, 0.049], [2.748, 5.999, 6.719], [5.606, 10.191, 3.987], [8.402, 9.63, 0.395], [0.784, 3.736, 4.678], [5.755, 1.047, 1.848], [9.213, 3.431, 5.864], [6.843, 1.327, 5.858], [7.633, 4.262, 3.208], [8.731, 6.198, 9.747]], "La": [[3.281, 9.202, 0.838], [9.888, 6.227, 2.302], [0.325, 0.298, 10.912], [9.297, 1.348, 2.518], [4.519, 1.144, 9.305], [4.325, 3.665, 4.441], [5.369, 6.566, 2.167], [7.379, 9.707, 7.979], [8.031, 1.819, 9.552], [10.504, 0.131, 6.252], [2.307, 0.623, 3.144], [10.096, 6.744, 6.191], [5.663, 7.198, 5.669], [1.408, 6.533, 10.805]], "O": [[1.363, 9.013, 7.531], [8.186, 4.509, 7.187], [10.022, 9.287, 10.512], [3.612, 7.474, 10.036], [7.596, 5.821, 2.022], [5.853, 2.972, 6.363], [9.092, 4.988, 4.519], [6.385, 0.582, 7.733], [1.7, 8.907, 3.775], [7.346, 10.992, 1.884], [3.566, 3.177, 10.797], [9.694, 9.311, 7.127], [3.437, 10.719, 7.487], [3.0, 7.016, 1.724], [1.396, 7.11, 5.652], [7.936, 2.549, 4.481], [1.067, 1.83, 1.274], [0.163, 3.111, 9.605], [7.794, 7.831, 10.553], [3.861, 1.758, 1.842], [4.195, 4.401, 1.867], [5.887, 1.001, 4.013], [1.403, 8.796, 10.038], [0.761, 1.987, 6.645], [4.49, 10.579, 2.383], [5.402, 8.883, 8.712], [3.419, 10.567, 10.2], [7.944, 7.722, 5.76], [9.611, 1.798, 0.033], [4.267, 9.366, 5.081], [11.056, 11.12, 8.633], [10.585, 2.357, 4.476], [5.991, 1.603, 11.154], [7.75, 10.763, 10.055], [0.98, 4.552, 0.729], [0.574, 5.419, 3.669], [10.974, 4.358, 6.499], [3.572, 7.835, 7.035], [6.833, 6.263, 8.679], [5.674, 5.612, 11.128], [2.357, 4.136, 5.937], [5.511, 8.374, 0.637], [6.14, 5.172, 4.22], [5.997, 3.343, 9.342], [10.237, 7.938, 4.21], [2.147, 3.118, 3.379], [1.505, 10.907, 5.443], [0.481, 7.599, 1.794], [1.794, 5.432, 8.372], [8.688, 1.656, 6.838], [9.894, 10.535, 3.999], [10.024, 10.72, 1.331], [1.32, 10.357, 1.62], [8.692, 4.153, 10.09], [7.291, 10.458, 5.34], [6.51, 8.451, 3.614], [2.831, 2.33, 8.168], [10.183, 5.912, 11.154], [8.96, 8.566, 2.174], [9.446, 3.737, 1.952], [10.119, 7.027, 8.597], [6.514, 2.979, 2.022], [3.55, 1.505, 5.062], [4.711, 5.383, 6.882], [3.61, 6.35, 4.43]]}}, "structure_relaxed_by_dft": {"cubic_cell_side_angstrom": 11.231, "positions_angstrom": {"Hf": [[11.007, 9.342, 2.562], [6.262, 4.455, 7.758], [8.465, 8.96, 4.236], [10.933, 9.094, 8.747], [1.172, 3.503, 7.994], [2.337, 9.038, 5.739], [1.893, 6.918, 3.4], [5.342, 3.68, 0.235], [2.56, 1.015, 6.603], [2.455, 3.296, 1.282], [3.134, 9.076, 8.761], [5.676, 7.401, 10.128], [10.327, 3.736, 0.048], [2.749, 6.001, 6.712], [5.619, 10.184, 3.969], [8.37, 9.616, 0.405], [0.787, 3.709, 4.691], [5.746, 1.047, 1.851], [9.204, 3.439, 5.863], [6.843, 1.317, 5.855], [7.629, 4.255, 3.208], [8.721, 6.19, 9.738]], "La": [[3.273, 9.195, 0.835], [9.886, 6.215, 2.307], [0.297, 0.282, 10.913], [9.311, 1.355, 2.512], [4.52, 1.137, 9.3], [4.33, 3.678, 4.455], [5.37, 6.556, 2.17], [7.395, 9.695, 8.003], [8.041, 1.824, 9.525], [10.506, 0.147, 6.242], [2.319, 0.609, 3.141], [10.102, 6.729, 6.181], [5.664, 7.219, 5.683], [1.402, 6.523, 10.786]], "O": [[1.367, 9.019, 7.52], [8.175, 4.522, 7.18], [10.005, 9.303, 10.492], [3.61, 7.477, 10.038], [7.593, 5.8, 1.999], [5.851, 2.965, 6.368], [9.093, 4.987, 4.512], [6.393, 0.586, 7.737], [1.707, 8.91, 3.76], [7.313, 10.946, 1.908], [3.55, 3.172, 10.793], [9.702, 9.31, 7.092], [3.436, 10.712, 7.486], [3.0, 7.005, 1.716], [1.398, 7.118, 5.643], [7.924, 2.551, 4.484], [1.035, 1.842, 1.296], [0.167, 3.1, 9.603], [7.788, 7.84, 10.526], [3.86, 1.755, 1.823], [4.189, 4.391, 1.875], [5.889, 1.004, 4.009], [1.392, 8.796, 10.019], [0.78, 2.017, 6.605], [4.467, 10.578, 2.396], [5.408, 8.859, 8.682], [3.421, 10.554, 10.194], [7.941, 7.72, 5.774], [9.595, 1.799, 0.039], [4.275, 9.369, 5.075], [11.042, 11.12, 8.615], [10.565, 2.339, 4.47], [5.986, 1.603, 11.15], [7.739, 10.774, 10.076], [0.98, 4.558, 0.729], [0.577, 5.404, 3.693], [10.963, 4.35, 6.507], [3.569, 7.837, 7.031], [6.824, 6.252, 8.685], [5.664, 5.609, 11.125], [2.354, 4.142, 5.947], [5.529, 8.386, 0.632], [6.154, 5.184, 4.216], [5.99, 3.35, 9.346], [10.244, 7.937, 4.202], [2.15, 3.11, 3.384], [1.507, 10.912, 5.434], [0.485, 7.589, 1.798], [1.797, 5.434, 8.377], [8.691, 1.666, 6.849], [9.913, 10.529, 3.991], [9.993, 10.705, 1.325], [1.305, 10.353, 1.612], [8.695, 4.143, 10.075], [7.303, 10.461, 5.336], [6.52, 8.433, 3.625], [2.827, 2.324, 8.166], [10.169, 5.904, 11.147], [8.962, 8.552, 2.179], [9.448, 3.739, 1.952], [10.1, 7.034, 8.589], [6.506, 2.973, 2.03], [3.566, 1.499, 5.061], [4.708, 5.385, 6.877], [3.601, 6.355, 4.429]]}}, "run_times": ["melt and quench on the learned potential PET-MAD-S 1.6 (with VASP's single points, to correct its pressure), 4 runs (101 to 104 atoms): 6,205 to 7,041 s each on 4 vCPUs (AMD EPYC).", "r²SCAN+rVV10 relaxation in VASP, 6 runs (101 to 104 atoms): 483 to 1,782 s each on 16 vCPUs (AMD EPYC, Intel Xeon).", "r²SCAN response to a field in VASP, 4 runs (101 to 104 atoms): 1,799 to 3,819 s each on 16 vCPUs (AMD EPYC, Intel Xeon).", "r²SCAN+rVV10 force constants in VASP, 4 runs (101 to 104 atoms): 1,276 to 2,203 s each on 16 vCPUs (AMD EPYC, Intel Xeon).", "r²SCAN+rVV10 elastic constants in VASP, 6 runs (101 to 104 atoms): 1,831 to 4,080 s each on 16 vCPUs (AMD EPYC, Intel Xeon).", "HSE06 levels in VASP, 4 runs (101 to 104 atoms): 395 to 624 s each on 16 vCPUs (AMD EPYC, Intel Xeon).", "r²SCAN optical spectrum in VASP, 4 runs (101 to 104 atoms): 821 to 1,471 s each on 16 vCPUs (AMD EPYC, Intel Xeon).", "melt and quench on the learned potential PET-MAD-S 1.6, 2 runs (104 atoms): 5,482 to 7,684 s each on 4 vCPUs (AMD EPYC, Intel Xeon)."]}